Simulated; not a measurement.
{"series": "Guests put into the same voids of amorphous Ti₃₈B₂₅N₃₇, in which only the guest changes", "guest": "Zr", "host": "amorphous Ti₃₈B₂₅N₃₇", "what": "One extra Zr atom, put in turn into each cell's roomiest void and the roomiest that lies 4.5 Å or more from that, and the lowest way that was found out of the place in which it comes to rest. That can be the site of a host atom, which it has pushed away. These are single hops, often uphill or with neighbours moving too, and not a path across the film.", "method": "Plane-wave PAW DFT in our DFT code, in neutral cells at the host's own lattice, with a Gaussian smearing of 0.1 eV and no vibrational terms. r²SCAN relaxed the atoms to about 0.025 eV/Å, and ran climbing-image elastic bands to 0.06, at the one k-point (¼, ¼, ¼) and without the program's default test that a top has only one unstable direction. Its energies are single points with a search for lower electronic states, on a shifted 2×2×2 mesh, with a smooth cutoff centred on 510 eV, and are extrapolated to no smearing. PBEsol and RPBE have the same structures, scaled to the host's volume in that functional, with no relaxation or search of their own, so a very low barrier can come out negative. They start from r²SCAN's state, or for a foreign guest from V to Ni afresh, with a moment on it.", "search": "The learned potential PET-MAD-S 1.6 let the guest fall, up to six times, to any lower state that it found within 2 Å or behind a barrier under 0.3 eV. It then pulled it in up to 16 directions until it rested in a well 2 Å or more away, and relaxed up to six of those paths. r²SCAN ran up to four of the lowest. From r²SCAN's start, another learned potential then made bands to up to 32 points around the guest, and r²SCAN ran up to three of the lowest. Where r²SCAN met a lower start, both searches proposed again from there, for up to six rounds in all. r²SCAN's lowest band from the last start that moves the guest 1.8 Å or more is given, with any that ends in a well preferred. In 1 of the voids a like guest's result pointed to a much lower path or site, so its path, or its whole structure with this guest in its place, was tried too, with more rounds from any lower start. ", "definitions": "The solution energy is the cell's with the guest, less the host's and that of an atom of the guest's element. Where the host relaxed to a lower state once the guest was taken out, that state is the reference (host_settled_by_eV). The barrier is the path's top over its start, and the top over the element is the sum of those two. Any settling of the glass along the path counts in its top and end. An element's reference is its crystal, relaxed in each functional: hexagonal close-packed Zr. A rate is (kT/h) exp(−barrier/kT), with that prefactor assumed, for a guest that is already at the start. It ignores the hop back, and so is no rate of diffusion. Neighbours lie within 0.45 Å of the sum of the two covalent radii. Charges and volumes are Bader's, and are null where the program warned of unstable basins at or beside the guest, and for Be, whose charges proved erratic. Moments are Hirshfeld's, and in a host that is otherwise no magnet a small one on the cell alone may be an artefact. atoms_near lists those within 3.6 Å of the guest, by their x, y and z from it in Å. band is at the one k-point, and gives each image's distance of the guest from its start in Å, and its energy in eV. Of the other bands, an unfinished one was usually stopped as too high, so its top is no saddle, and one to no well ends under 0.05 eV below its top. band's_warnings are the program's own codes. estimated_change_at_a_relaxed_volume_eV comes from the pressures and the bulk modulus, and isn't included in any value.", "lab_check": "This missed its check. It rests on three loose measurements of Cu's activation energy, with a mark of 25% on average. The last probably includes the energy of solution, and our mean top over the element is 58% under it. We found no value that we could use for amorphous Ta–N, Ta–Si–N, Ti–Si–N, W–N or a carbide. In 32 scored cases in metallic glasses the same barrier was on average 53% off, and too low in all. So these single hops' barriers and rates shouldn't be taken for those of long-range diffusion. No solution energy was checked.", "known_errors": "Sites differ, so in nitrides and carbides a case's mean solution energy has a standard error of about 0.24 eV (34% of its typical size), and its mean barrier one of 0.23 eV (18%). In other hosts those are 0.16 eV (26%) and 0.18 eV (16%). A missed path leaves a barrier too high, and a missed site leaves a solution energy too high and usually its barrier too low. A settling of the glass that no run exposed counts as binding, and leaves a solution energy too low. The later rounds of the search lowered the first round's top by over 0.1 eV in 161 of 791 voids. In 5% of hops the motion across the top is chiefly the host's, so the barrier of the guest's own step may differ. In 15 cases, a search twice as hard from another seed moved 90 solution energies by a mean of 0.24 eV (31% of their mean size): 22 down and 14 up by over 0.1 eV, and at worst by 2.0. It moved 88 barriers by a mean of 0.29 eV (22% of their mean size): 22 down and 24 up by over 0.1 eV, and at worst by 2.5. It moved those 15 cases' mean barriers by a mean of 0.16 eV (12% of their mean size). Going from the one k-point to the mesh moved 1309 barriers of voids and vacancies by a mean of 0.05 eV (5% of their mean size), and a 3×3×3 mesh then moved 16 voids' barriers by a mean of 0.02 eV (1% of their mean size). VASP's r²SCAN, on the same structures, differed from 23 barriers by a mean of 0.005 eV (0.5% of their mean size). The test of a top's order left 13 voids' barriers unchanged, 12 of them in metallic glasses. Three more, in trial cells of nitrides, gave no comparison, as the repeat found a lower start. No larger cell was tried.", "the_host": {"cells": "3 periodic cells with no surface, chosen from four or five for a low energy and no strong Bragg peak, though so small a cell can be partly ordered or demixed. Learned potentials quenched them from the melt (NEP89, under 1 GPa, at about 7 and 8 K/ps; PET-MAD-S 1.6 at about 300 K/ps), with springs to keep hot anions from pairing. The learned PET-MAD-S 1.6 annealed each briefly and kept whichever of 400 or more local disturbances, swaps of unlike atoms among them, lowered it, and r²SCAN relaxed it to about zero stress. Such a glass can still settle further, and a deposited film can be more porous, less pure or crystalline.", "atoms_in_a_cell": {"B": 30, "N": 45, "Ti": 45}, "in_r²SCAN_without_spin": {"density_g_cm3": 4.27, "one_cell's_rough_bulk_modulus_GPa": 180, "states_at_the_Fermi_level_per_eV_and_atom": 0.31, "mean_Bader_charges_e": {"B": 0.27, "N": -1.88, "Ti": 1.7}}}, "over_the_voids": {"top_over_the_element_eV": {"count": 6, "mean": {"r²SCAN": 0.39, "PBEsol": -0.11, "RPBE": 0.45}, "r²SCAN's_range": [-0.67], "r²SCAN's_standard_error": 0.35, "methods'_agreement_beyond_0.05_eV": {"on_each_member's_sign": {"agree": 4, "disagree": 2}, "on_each_pair's_order": {"agree": 14, "disagree": 1}}}}, "voids": [{"cell": 1, "top_over_the_element_eV": {"r²SCAN": 0.34, "PBEsol": -0.22, "RPBE": 0.47}, "in_r²SCAN": {"start's_distance_from_the_void_Å": 0.4, "at_the_start": {"neighbours": {"B": {"count": 2, "shortest_Å": 2.48, "mean_Å": 2.76}, "N": {"count": 5, "shortest_Å": 2.09, "mean_Å": 2.24}, "Ti": {"count": 10, "shortest_Å": 2.74, "mean_Å": 3.1}}, "charge_e": 1.84, "volume_Å³": 12.3, "moment_μB": 0.0}, "host_atoms_displaced_over_1_Å_at_the_start": {}, "rise_in_the_cell's_pressure_on_insertion_GPa": 0.95, "estimated_change_at_a_relaxed_volume_eV": {"solution_energy": -0.02, "barrier": 0.0}, "at_the_top": {"neighbours": {"N": {"count": 6, "shortest_Å": 2.12, "mean_Å": 2.36}, "Ti": {"count": 9, "shortest_Å": 2.62, "mean_Å": 3.2}}, "charge_e": 2.03, "volume_Å³": 12.4, "moment_μB": 0.0}, "moving_most_across_the_top": "the guest", "at_the_end": {"neighbours": {"N": {"count": 5, "shortest_Å": 2.08, "mean_Å": 2.15}, "Ti": {"count": 9, "shortest_Å": 2.87, "mean_Å": 3.0}}, "charge_e": 2.01, "volume_Å³": 12.1, "moment_μB": 0.0}, "jump_Å": 2.69, "neighbours_left_behind": 12, "other_atoms_that_moved_over_1_Å": ["Ti 2.6"], "band": [[0.0, 0.0], [0.2, 0.22], [0.5, 0.7], [0.8, 1.07], [1.1, 1.2], [1.4, 1.17], [1.8, 1.08], [1.9, 0.93], [2.0, 0.99], [2.4, 0.55], [2.7, 0.14]], "other_bands'_tops_eV": ["2.27 (unfinished)", "2.87 (unfinished)", "3.13 (unfinished)"], "moved_with_spin": false, "rise_in_the_cell's_pressure_from_start_to_top_GPa": -0.01}}, {"cell": 1, "top_over_the_element_eV": {"r²SCAN": -0.67, "PBEsol": -0.96, "RPBE": -0.61}, "in_r²SCAN": {"start's_distance_from_the_void_Å": 1.4, "at_the_start": {"neighbours": {"B": {"count": 4, "shortest_Å": 2.34, "mean_Å": 2.59}, "N": {"count": 5, "shortest_Å": 2.26, "mean_Å": 2.36}, "Ti": {"count": 8, "shortest_Å": 3.08, "mean_Å": 3.47}}, "charge_e": 2.07, "volume_Å³": 13.0, "moment_μB": 0.0}, "host_atoms_displaced_over_1_Å_at_the_start": {"B": 1, "N": 2, "Ti": 1}, "rise_in_the_cell's_pressure_on_insertion_GPa": 2.27, "estimated_change_at_a_relaxed_volume_eV": {"solution_energy": -0.12, "barrier": -0.04}, "at_the_top": {"neighbours": {"B": {"count": 5, "shortest_Å": 2.28, "mean_Å": 2.61}, "N": {"count": 3, "shortest_Å": 2.2, "mean_Å": 2.41}, "Ti": {"count": 5, "shortest_Å": 2.92, "mean_Å": 3.36}}, "charge_e": 1.76, "volume_Å³": 15.8, "moment_μB": 0.0, "atoms_near": "N -1.55 1.54 0.24; N 0.62 -2.12 0.18; B 0.03 -1.75 1.45; B 2.10 -0.26 -1.37; B -0.59 2.40 -0.47; N 0.75 2.70 0.01; B -0.19 -0.53 2.81; B 0.98 -0.04 -2.73; Ti 0.92 -2.08 -1.84; Ti 1.75 1.80 -1.57; N -0.27 0.98 3.04; N -2.82 -1.32 1.05; Ti -1.67 2.17 2.12; N -2.23 0.60 -2.60; B -2.66 -2.38 0.00; N -0.94 2.97 -1.75"}, "moving_most_across_the_top": "the guest", "at_the_end": {"neighbours": {"B": {"count": 3, "shortest_Å": 2.35, "mean_Å": 2.58}, "N": {"count": 4, "shortest_Å": 2.18, "mean_Å": 2.24}, "Ti": {"count": 9, "shortest_Å": 2.99, "mean_Å": 3.27}}, "charge_e": 1.91, "volume_Å³": 13.4, "moment_μB": 0.0, "cell's_moment_μB": 0.1}, "jump_Å": 2.59, "neighbours_left_behind": 11, "other_atoms_that_moved_over_1_Å": [], "band": [[0.0, 0.0], [0.1, 0.24], [0.7, 1.13], [1.4, 1.74], [2.2, 0.96], [2.6, 0.25], [2.6, 0.06]], "other_bands'_tops_eV": ["1.86", "4.90 (unfinished)", "5.53 (unfinished)"], "moved_with_spin": false, "rise_in_the_cell's_pressure_from_start_to_top_GPa": 0.41}}, {"cell": 2, "top_over_the_element_eV": {"r²SCAN": 0.79, "PBEsol": 0.54, "RPBE": 0.84}, "in_r²SCAN": {"start's_distance_from_the_void_Å": 0.2, "at_the_start": {"neighbours": {"B": {"count": 2, "shortest_Å": 2.79, "mean_Å": 2.91}, "N": {"count": 6, "shortest_Å": 2.15, "mean_Å": 2.35}, "Ti": {"count": 10, "shortest_Å": 2.73, "mean_Å": 3.1}}, "charge_e": 1.8, "volume_Å³": 12.6, "moment_μB": 0.0}, "host_atoms_displaced_over_1_Å_at_the_start": {}, "rise_in_the_cell's_pressure_on_insertion_GPa": 2.65, "estimated_change_at_a_relaxed_volume_eV": {"solution_energy": -0.15, "barrier": -0.04}, "at_the_top": {"neighbours": {"B": {"count": 1, "shortest_Å": 2.83, "mean_Å": 2.83}, "N": {"count": 6, "shortest_Å": 2.2, "mean_Å": 2.34}, "Ti": {"count": 9, "shortest_Å": 2.79, "mean_Å": 3.05}}, "charge_e": 1.76, "volume_Å³": 12.6, "moment_μB": 0.0}, "moving_most_across_the_top": "Ti, 2.8 Å from the guest", "at_the_end": {"neighbours": {"B": {"count": 1, "shortest_Å": 2.97, "mean_Å": 2.97}, "N": {"count": 6, "shortest_Å": 2.05, "mean_Å": 2.28}, "Ti": {"count": 9, "shortest_Å": 2.77, "mean_Å": 3.09}}, "charge_e": 2.09, "volume_Å³": 11.7, "moment_μB": 0.0}, "jump_Å": 2.27, "neighbours_left_behind": 9, "other_atoms_that_moved_over_1_Å": ["Ti 2.9", "Ti 2.6", "N 1.0"], "band": [[0.0, 0.0], [0.1, 0.46], [0.3, 1.04], [0.5, 0.22], [0.7, 0.04], [0.8, -0.13], [0.8, -0.14], [0.9, 0.04], [1.0, -0.15], [1.4, -0.13], [2.3, -0.45]], "other_bands'_tops_eV": ["1.17", "1.88 (unfinished)", "2.70 (unfinished)", "2.96 (unfinished)", "3.01 (unfinished)", "3.12 (unfinished)"], "moved_with_spin": false, "rise_in_the_cell's_pressure_from_start_to_top_GPa": 0.35}}, {"cell": 2, "doubts": ["Some of these results are doubtful; see the notes after them."], "top_over_the_element_eV": {"r²SCAN": -0.45, "PBEsol": -0.82, "RPBE": -0.27}, "in_r²SCAN": {"start's_distance_from_the_void_Å": 0.6, "at_the_start": {"neighbours": {"B": {"count": 4, "shortest_Å": 2.56, "mean_Å": 2.74}, "N": {"count": 5, "shortest_Å": 2.11, "mean_Å": 2.3}, "Ti": {"count": 9, "shortest_Å": 2.96, "mean_Å": 3.32}}, "charge_e": 2.02, "volume_Å³": 12.5, "moment_μB": 0.0, "atoms_near": "N 1.58 -1.05 0.93; N -1.90 0.24 1.00; N 1.73 0.74 -1.34; N -1.48 0.88 -1.70; N 0.91 2.25 0.47; B -1.19 -0.46 -2.22; B 2.09 1.60 -0.21; B -1.03 -2.56 0.13; Ti 1.27 -2.66 -0.30; B -2.07 -0.82 1.99; Ti -2.84 -0.71 -0.59; B -1.16 -2.20 1.79; Ti 1.45 -0.58 -2.70; Ti -0.82 2.77 -1.32; Ti 0.87 -2.26 2.34; Ti 3.32 -0.50 -0.53; N 3.19 1.10 0.73; Ti -0.91 -2.62 -2.10"}, "host_atoms_displaced_over_1_Å_at_the_start": {"Ti": 1}, "rise_in_the_cell's_pressure_on_insertion_GPa": 3.15, "estimated_change_at_a_relaxed_volume_eV": {"solution_energy": -0.21, "barrier": 0.14}, "at_the_top": {"neighbours": {"B": {"count": 3, "shortest_Å": 2.63, "mean_Å": 2.68}, "N": {"count": 5, "shortest_Å": 2.12, "mean_Å": 2.21}, "Ti": {"count": 8, "shortest_Å": 3.1, "mean_Å": 3.31}}, "charge_e": 2.22, "volume_Å³": 11.5, "moment_μB": 0.0}, "moving_most_across_the_top": "Ti, 3.3 Å from the guest", "at_the_end": {"neighbours": {"B": {"count": 3, "shortest_Å": 2.64, "mean_Å": 2.69}, "N": {"count": 5, "shortest_Å": 2.08, "mean_Å": 2.21}, "Ti": {"count": 7, "shortest_Å": 3.15, "mean_Å": 3.29}}, "charge_e": 2.26, "volume_Å³": 11.5, "moment_μB": 0.0}, "jump_Å": 1.95, "neighbours_left_behind": 10, "other_atoms_that_moved_over_1_Å": ["Ti 1.5"], "band": [[0.0, 0.0], [0.0, 0.12], [0.1, 0.22], [0.7, 0.88], [1.3, 0.84], [1.8, 0.26], [1.8, 0.63], [1.9, 1.32], [1.9, 1.1], [1.9, 1.18], [1.9, 1.24]], "band's_warnings": ["neb_end_point"], "other_bands'_tops_eV": ["5.41 (unfinished)"], "moved_with_spin": false, "rise_in_the_cell's_pressure_from_start_to_top_GPa": -1.34}, "notes_on_the_results": {"doubts": ["The motion across the top is chiefly that of other atoms, so the barrier of the hopping atom's own step may differ."]}}, {"cell": 3, "in_r²SCAN": {"start's_distance_from_the_void_Å": 0.4, "at_the_start": {"neighbours": {"B": {"count": 4, "shortest_Å": 2.39, "mean_Å": 2.42}, "N": {"count": 5, "shortest_Å": 2.17, "mean_Å": 2.27}, "Ti": {"count": 7, "shortest_Å": 2.92, "mean_Å": 3.02}}, "charge_e": 1.88, "volume_Å³": 11.4, "moment_μB": 0.0}, "host_atoms_displaced_over_1_Å_at_the_start": {}, "rise_in_the_cell's_pressure_on_insertion_GPa": 2.28, "estimated_change_at_a_relaxed_volume_eV": {"solution_energy": -0.11, "barrier": 0.0}, "at_the_top": {"neighbours": {"B": {"count": 3, "shortest_Å": 2.32, "mean_Å": 2.54}, "N": {"count": 6, "shortest_Å": 2.09, "mean_Å": 2.33}, "Ti": {"count": 7, "shortest_Å": 2.67, "mean_Å": 3.02}}, "charge_e": 1.87, "volume_Å³": 11.3, "moment_μB": 0.0}, "moving_most_across_the_top": "the guest", "at_the_end": {"neighbours": {"B": {"count": 3, "shortest_Å": 2.27, "mean_Å": 2.57}, "N": {"count": 5, "shortest_Å": 2.09, "mean_Å": 2.18}, "Ti": {"count": 8, "shortest_Å": 2.67, "mean_Å": 3.05}}, "charge_e": 1.93, "volume_Å³": 11.1, "moment_μB": 0.0}, "jump_Å": 3.07, "neighbours_left_behind": 11, "other_atoms_that_moved_over_1_Å": [], "band": [[0.0, 0.0], [0.2, 0.15], [0.4, 0.61], [1.0, 2.09], [1.7, 2.62], [1.9, 2.6], [2.0, 2.72], [2.2, 3.02], [2.5, 3.18], [2.9, 3.03], [3.1, 2.95]], "other_bands'_tops_eV": ["3.22", "4.26 (unfinished)", "4.35 (unfinished)"], "moved_with_spin": false, "rise_in_the_cell's_pressure_from_start_to_top_GPa": 0.0}}, {"cell": 3, "took_the_site_of_a_host_atom": "Ti", "top_over_the_element_eV": {"PBEsol": -0.3, "RPBE": 0.67}, "in_r²SCAN": {"start's_distance_from_the_void_Å": 3.6, "at_the_start": {"neighbours": {"B": {"count": 3, "shortest_Å": 2.54, "mean_Å": 2.65}, "N": {"count": 6, "shortest_Å": 2.08, "mean_Å": 2.33}, "Ti": {"count": 7, "shortest_Å": 2.98, "mean_Å": 3.25}}, "charge_e": 2.14, "volume_Å³": 12.0, "moment_μB": 0.0, "cell's_moment_μB": 1.2}, "host_atoms_displaced_over_1_Å_at_the_start": {"B": 2, "N": 2, "Ti": 2}, "rise_in_the_cell's_pressure_on_insertion_GPa": 0.08, "estimated_change_at_a_relaxed_volume_eV": {"solution_energy": 0.0, "barrier": -0.08}, "at_the_top": {"neighbours": {"B": {"count": 4, "shortest_Å": 2.41, "mean_Å": 2.64}, "N": {"count": 5, "shortest_Å": 2.09, "mean_Å": 2.32}, "Ti": {"count": 5, "shortest_Å": 2.79, "mean_Å": 3.07}}, "charge_e": 1.93, "volume_Å³": 13.2, "moment_μB": 0.0, "cell's_moment_μB": 0.6, "atoms_near": "N 2.09 0.04 0.00; N -0.90 0.09 -1.90; N -1.78 -0.46 1.11; B 1.88 -0.55 1.40; N 1.00 2.24 0.25; B 2.13 1.47 -0.27; B -1.50 -1.17 -1.79; Ti -2.58 0.82 -0.68; N 1.30 0.41 2.45; Ti -0.43 -0.74 2.74; N -1.82 2.01 1.07; B -2.03 0.84 1.94; Ti -0.30 1.96 -2.20; Ti -0.07 2.16 2.18; N 0.45 -3.47 0.38"}, "moving_most_across_the_top": "the guest", "at_the_end": {"neighbours": {"B": {"count": 4, "shortest_Å": 2.39, "mean_Å": 2.61}, "N": {"count": 6, "shortest_Å": 2.12, "mean_Å": 2.31}, "Ti": {"count": 6, "shortest_Å": 2.73, "mean_Å": 3.11}}, "charge_e": 1.93, "volume_Å³": 12.3, "moment_μB": 0.0, "cell's_moment_μB": 0.6}, "jump_Å": 2.76, "neighbours_left_behind": 12, "other_atoms_that_moved_over_1_Å": ["Ti 2.4"], "band": [[0.0, 0.0], [0.1, 0.48], [0.5, 0.81], [1.2, 1.41], [1.4, 1.75], [1.4, 1.54], [1.5, 0.42], [1.5, 0.16], [1.8, 0.75], [2.5, 2.78], [2.8, 2.7]], "other_bands'_tops_eV": ["3.17 (unfinished)", "3.19 (unfinished)", "4.58 (unfinished)", "4.77 (unfinished)"], "moved_with_spin": false, "rise_in_the_cell's_pressure_from_start_to_top_GPa": 1.88}}], "run_times": ["a search for paths on the learned potential PET-MAD-S 1.6 (121 atoms): 6,452 s on 16 vCPUs (AMD EPYC).", "r²SCAN relaxations and elastic bands in our DFT code, for a guest in a void, 19 runs (121 atoms): 23 to 71 s each on one H100.", "searches for saddles and their ends with a learned potential, and not DFT, 9 runs (121 atoms): 38 to 132 s each on one shared H100.", "searches for lower electronic states, and single points in r²SCAN, PBEsol and RPBE, in our DFT code, 7 runs (120 to 121 atoms): 36 to 130 s each on one H100.", "a search for paths on the learned potential PET-MAD-S 1.6, 3 runs (121 atoms): 1,862 to 2,455 s each on 4 vCPUs (AMD EPYC, Intel Xeon).", "r²SCAN relaxation of an element's crystal in our DFT code (2 atoms): 12 s on 8 vCPUs (AMD EPYC).", "PBEsol relaxation of an element's crystal in our DFT code (2 atoms): 8 s on 8 vCPUs (AMD EPYC).", "RPBE relaxation of an element's crystal in our DFT code (2 atoms): 9 s on 8 vCPUs (AMD EPYC).", "searches for lower electronic states, and single points in r²SCAN, PBEsol and RPBE, in our DFT code, 2 runs (120 atoms): 26 to 29 s each on one H200."]}